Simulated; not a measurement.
{"formula": "Ba3HfF10", "space_group": "Cmcm", "property": "vacancy", "of": {"defect": "F vacancy", "site": ["F", "8f", 0, 0.3976, 0.0394], "charge": 0}, "method": {"name": "r²SCAN supercell, relaxed in a fixed cell", "program": "dft", "known_error": "In 25 pure metals the vacancy's energy was 0.3 eV from the measured one on average and up to 1.1 eV off, and five vacancies other than O's in compounds with a gap were 0.2 to 1.1 eV too low; no alloy or metallic compound was checked, and of magnetic compounds only two oxides, whose O vacancies were 0.3 and 0.9 eV too high."}, "notes": ["It is in a supercell of 84 atoms that repeats every 10.6 Å.", "In the compound the chemical potential of F is at most its element's, and wherever it is lower, the vacancy costs less by as much.", "Only the neutral defect was calculated, though in a crystal with a gap a charged one may cost less.", "An element's sites are numbered in the order in which the structure lists them.", "The values leave out spin–orbit coupling.", "The remaining notes are on the crystal's structure and ground state.", "The gap of a halide in r²SCAN is typically 25 to 35% too narrow, by our tests."], "values": {"formation_energy_with_its_atom_put_in_its_element_eV": 6.42, "the_same_with_no_atom_moved_eV": 6.56, "element_as": "F₂ molecules", "change_of_net_moment_muB": 1.0}, "structure": {"cell": {"a": 10.964, "b": 13.302, "c": 6.084}, "sites": [["Ba", "4c", 0, 0.1117, 0.25], ["Ba", "8g", 0.2133, 0.3884, 0.25], ["Hf", "4c", 0, 0.68, 0.25], ["F", "8e", 0.1387, 0, 0], ["F", "8f", 0, 0.3976, 0.0394], ["F", "8g", 0.1621, 0.5961, 0.25], ["F", "16h", 0.1165, 0.2315, 0.5412]], "relaxed_in": "r²SCAN", "starting_structure": "a guess, made by putting other elements into another crystal's structure, and relaxing or resizing it with learned potentials"}, "ground_state": {"method": "r²SCAN", "program": "dft", "energy_above_hull_meV_per_atom": 4, "magnetic_order": "none"}, "notes_on_the_results": {"notes": ["Of the sites that DFT relaxed, the cheapest is F2.", "Relaxing moves the nearest atom, Hf, by 0.05 Å inwards.", "The crystal's gap in r²SCAN is 7.41 eV, and the vacancy leaves 1.0 electrons in it, about 6.0 eV above the valence band.", "A learned potential (PET-OMat) gave DFT its first guesses, and found no other low minimum by pushing the atoms around this vacancy. Also relaxed: F3 from the undistorted crystal, 0.18 eV higher (its largest move is F's 0.10 Å and its highest filled level lies about 5.8 eV above the valence band); F4, 0.23 eV higher (its largest move is F's 0.92 Å, its shortest new contact is Ba–F at 3.03 Å and its highest filled level lies about 5.6 eV above the valence band); F1, 0.37 eV higher (its largest move is F's 0.04 Å and its highest filled level lies about 6.0 eV above the valence band)."]}, "run_times": {"this_property": ["The learned potential PET-OMat, relaxations of a supercell with a vacancy (83 atoms, 4 defect positions): 3.4 min on 16 vCPUs (AMD EPYC).", "r²SCAN relaxation in a fixed cell, 15 runs (4 k-points): from 34 s (83 atoms, 8 steps) to 2.2 min (83 atoms, spin-polarised, 12 steps) on 16 vCPUs (AMD EPYC), summing to 16 min.", "r²SCAN single point, 19 runs (83 atoms, spin-polarised): from 22 s (4 k-points) to 80 s (12 k-points) on 16 vCPUs (AMD EPYC), summing to 11 min.", "r²SCAN single point, 2 runs (28 atoms): 10 s (12 k-points) and 20 s (36 k-points) on 4 vCPUs (AMD EPYC).", "Together these used 8.3 vCPU-hours.", "Its runs, timed or not, include those on the perfect crystal, but not any shared ones behind its element's energy."]}}